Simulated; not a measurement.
{"formula": "Rh3ZnGa2", "space_group": "P4/mmm", "property": "relaxed structure and formation energy", "method": {"name": "r²SCAN", "program": "dft", "known_error": "On alloys and other crystals with few anions or none in our tests, it missed measured formation enthalpies by 0.05 eV per atom and volumes by 1.5% on average. Its competing phases and elements may have used one too. Put on one zero, their energies agreed within 0.13 meV per atom in nine of ten, but about one magnetic run in fifty ended in another state."}, "notes": ["A learned potential took the relaxation's first steps, and DFT finished it. No distortion of lower symmetry was looked for, except any that an order of spins or orbitals brings, so the crystal may be unstable against one.", "The hull is built from a list of measured and predicted phases of these elements, in the same method. Most of those were relaxed by a learned potential and then loosely by DFT, which in a few left the potential's cell as it was.", "In our tests the cohesive energies of 22 transition metals missed by 0.4 eV per atom on average, and a compound carries its elements' errors in proportion.", "The states at the Fermi level are averaged over about 0.1 eV.", "A label such as Rh1 counts that element's sites, in the structure's order.", "The formation energy is relative to fcc Rh, hcp Zn and α-Ga."], "values": {"formation_energy_eV_per_atom": -0.703, "energy_above_hull_meV_per_atom": 16, "cohesive_energy_eV_per_atom": 4.61, "band_gap_eV": 0.0, "states_at_fermi_level_per_eV_per_atom": 0.22, "unenhanced_sommerfeld_coefficient_mJ_per_K2_per_mol_of_atoms": 0.51, "density_g_per_cm3": 10.6, "volume_Å3_per_atom": 13.41, "magnetic_order": "none", "dimensions_of_bonding": 3, "is_polar": false, "nearest_neighbours_Å": {"Rh–Ga": 2.55, "Rh–Zn": 2.62}, "neighbours": {"Rh1": "8 Ga at 2.61 Å and 6 Rh (2 at 2.95 and 4 at 2.99 Å)", "Rh2": "4 Ga at 2.55 Å, 4 Zn at 2.62 Å and 6 Rh (1 at 2.95, 4 at 2.99 and 1 at 3.07 Å)", "Zn": "8 Rh at 2.62 Å, 2 Ga at 2.96 Å and 4 Zn at 2.99 Å", "Ga": "8 Rh (4 at 2.55 and 4 at 2.61 Å), 1 Zn at 2.96 Å and 5 Ga (4 at 2.99 and 1 at 3.06 Å)"}, "lowest_mixture_of_other_formulas": [{"formula": "Rh4ZnGa3", "space_group": "R-3m", "share_of_atoms": 0.667, "formation_energy_eV_per_atom": -0.732, "structure_is_by_analogy": true}, {"formula": "Rh2ZnGa", "space_group": "Fm-3m", "share_of_atoms": 0.333, "formation_energy_eV_per_atom": -0.676, "structure_is_from": "the Materials Project"}], "energy_above_that_mixture_meV_per_atom": 10}, "structure": {"cell": {"a": 2.994, "c": 8.975}, "sites": [["Rh", "1a", 0, 0, 0], ["Rh", "2g", 0, 0, 0.3289], ["Zn", "1d", 0.5, 0.5, 0.5], ["Ga", "2h", 0.5, 0.5, 0.1706]], "relaxed_in": "r²SCAN", "before_relaxation": {"source": "a calculated one from the Open Quantum Materials Database", "space_group": "P4/mmm", "cell": {"a": 3.026, "c": 9.092}, "sites": [["Rh", "1a", 0, 0, 0], ["Rh", "2g", 0, 0, 0.3284], ["Zn", "1d", 0.5, 0.5, 0.5], ["Ga", "2h", 0.5, 0.5, 0.1705]]}}, "notes_on_the_results": {"notes": ["The crystal lies 16 meV per atom above another structure of this formula, one built by analogy with a form of Sc₂Rh₃Zn, in space group P-3m1. That structure has a formation energy of −0.719 eV per atom and 13.4 Å³ per atom, and is listed with 6 atoms in its primitive cell. On its own mesh of k-points, that structure's gap is zero in r²SCAN.", "The relaxed crystal is itself among the listed phases, one from OQMD.", "No lower state came from starting with parallel spins."]}, "run_times": {"relaxation_and_ground_state": ["The learned potential PET-MAD, first guess at the structure, which DFT may not use (6 atoms): 14 s on 4 vCPUs (AMD EPYC).", "r²SCAN single point, 5 runs (6 atoms): from 6 s (392 k-points, light settings) to 11 s (1,152 k-points) on 4 vCPUs (AMD EPYC), summing to 44 s.", "r²SCAN relaxation (6 atoms, 486 k-points, 4 steps): 12 s on 4 vCPUs (AMD EPYC).", "r²SCAN single point with band energies (6 atoms, 486 k-points, bands at 247 k-points): 13 s on 4 vCPUs (AMD EPYC).", "Together these used 5.5 vCPU-minutes."]}}